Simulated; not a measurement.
{"formula": "CoAuTe4", "space_group": "P2/m", "property": "Bader charges", "method": {"name": "r²SCAN+rVV10, with Bader's analysis of the density", "program": "our DFT code", "known_error": "In our tests on over 100 crystals, our DFT code's and VASP's mean charges of an element differed by 0.01 e in the median, and by about 0.3 e at most, in perchlorates, where our DFT code's match a calculation with all the electrons."}, "notes": ["Sites are numbered by element in the order of the structure's list, and are given only where an element's atoms differ by 0.05 e or more.", "A Bader charge is not an oxidation state: in a salt it's usually smaller, and in an alloy it also counts how the atoms share the space.", "Our own script averages the atoms' charges, and gives any maximum of the density on a bond between two like atoms of a non-metal or metalloid to those atoms.", "Electrons between the atoms, as in an electride, count as an atom's unless the density has a maximum there.", "The values leave out spin–orbit coupling."], "caution": "The crystal's structure or ground state is in some doubt; see the notes after the results.", "values": {"mean_charges_e": {"Co": 0.18, "Au": -0.28, "Te": 0.02}, "charges_of_unlike_sites_e": {"Te1": 0.08, "Te2": -0.03}, "mean_basin_volumes_Å3": {"Co": 12.5, "Au": 23.5, "Te": 28.9}}, "structure": {"cell": {"a": 5.26, "b": 3.948, "c": 7.31, "beta": 89.02}, "sites": [["Co", "1a", 0, 0, 0], ["Au", "1f", 0, 0.5, 0.5], ["Te", "2m", 0.2282, 0, 0.6883], ["Te", "2n", 0.2747, 0.5, 0.1158]], "relaxed_in": "r²SCAN+rVV10", "starting_structure": "a calculated one, made by putting other elements into a structure from the Materials Project or the Crystallography Open Database and relaxing it with the learned potential PET-OMat"}, "ground_state": {"method": "r²SCAN+rVV10", "program": "our DFT code", "energy_above_hull_meV_per_atom": 6, "magnetic_order": "ferromagnetic"}, "notes_on_the_results": {"notes": ["The remaining notes are on the crystal's structure and ground state.", "DFT often gives a metal weak moments that the real one lacks, so this one's may not be real."]}, "run_times": {"this_property": ["Our DFT code, r²SCAN+rVV10 single point with Bader charges (6 atoms, 560 k-points, spin-polarised): 53 s on 16 vCPUs (AMD EPYC)."]}}